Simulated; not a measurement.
{"material": "amorphous SiO₂/largely crystalline HfO₂ with an oxide layer of 75% Sc and 25% Zr", "family": "dipole layers between amorphous silica and largely crystalline hafnia", "design": {"dopant": "Sc", "codopant": "Zr", "share": 25}, "added_cations_1e14_per_cm2": {"Sc": 5.44, "Zr": 1.81}, "method": "Learned potentials made this structure. NEP89 quenched the two films, and PET-MAD relaxed them, and then, with every mass set to 25 u, melted the middle of the stack at 5000 K, held it at 3200 K for 4.5 ps, cooled it to 1400 K in 9 ps and then to 100 K, and relaxed it. r²SCAN at 500 eV (PAW, Γ point, dipole correction) then relaxed it for up to 12 steps, towards 0.12 eV/Å. Atoms tagged 0 stayed where the potentials put them, and those tagged 2 moved as one body. The undoped stacks' and crystalline oxides' values were calculated beforehand in the DFT code, with the same PAW files. A threshold shift is the vacuum step of a blank, which is the same stack with a layer of HfO₂, less this stack's.", "check_against_measurements": "This method missed its check: for six elements, differences between mean shifts were 0.32 V off, where 0.25 was allowed and predicting no change gives 0.44. That supports a large change's direction, and not its size. The other quantities are unchecked. Measured with Sc alone, in other stacks: −0.05 V for a whole film of its oxide, with fixed charge taken out (Adachi et al., ECS Transactions 11(4), 157, 2007). No measured shift was compared for Zr.", "limits": "There is no silicon channel, gate metal or fixed charge, and the layer was put at the interface by hand. The potentials have no explicit long-range electrostatics. PET-MAD's energies favour large dipoles more than r²SCAN's do, so it probably exaggerates differences between layers. The slab's free faces can set its gap. The melt's height is fixed by an assumed volume for each oxide, which the added thickness mostly repeats.", "note": "This is one small glass. Its step scatters from glass to glass by 0.6 to 1.2 V, depending on the layer, so only the mean of many is a prediction. A state's shares are as the DFT code divides it among the atoms, and another division would give other shares.", "zero_of_the_shifts": "The blank only adds HfO₂ to HfO₂, which should shift nothing, yet its vacuum step lies 0.26 ± 0.05 V from that of the stack with no layer, for an unknown cause. So the zero of these shifts is unsure by about that much, and those from the blank were mostly more negative than the measured ones. This layer's mean shift is negative from the blank and positive from the stack with no layer, so the calculation doesn't show which way it moves a threshold.", "threshold_shift_of_all_cells_V": {"mean": -0.124, "standard_error": 0.065, "cells": 127, "mean_from_the_stack_with_no_layer": 0.14}, "r2SCAN": {"vacuum_step_hafnia_less_silica_eV": -1.53, "slab_gap_eV": 4.233, "highest_filled_state_shares": {"O": 0.95, "Si": 0.0, "Hf": 0.04, "Sc": 0.01, "Zr": 0.0}, "lowest_empty_state_shares": {"O": 0.34, "Si": 0.0, "Hf": 0.14, "Sc": 0.13, "Zr": 0.39}, "threshold_shift_V": 0.734, "largest_force_left_eV_per_angstrom": 0.055, "dopants": {"Sc": {"effective_coordination_number": 4.94, "oxygen_bond_angstrom": 2.078, "share_of_its_oxygens_on_Si": 0.25, "share_of_its_oxygens_on_Hf": 0.71}, "Zr": {"effective_coordination_number": 4.77, "oxygen_bond_angstrom": 2.059, "share_of_its_oxygens_on_Si": 0.11, "share_of_its_oxygens_on_Hf": 0.78}}, "Si_O_Si_bridges": 42, "oxygens_on_one_Si": 11, "O_O_bonds": 0}, "structure_from_the_learned_potentials": {"cell_angstrom": [10.5, 10.5, 29.0], "elements": "O Si O O Si O O O Si O O O Si Si O O Si O O Si Si Si O O O O O O O Si Si O O Si O Si Si O Si O O O O O O O Si O O Si O Si O Si O Si O O O Si O O O Si O O Si Si O O O O O O Hf O O Hf O Hf O Hf O O Hf O O O O O O Hf O O Hf Hf O O Hf O Hf O O O O O O Hf Hf Hf O Hf O Hf Hf O Hf O O O O Hf O O O Hf Hf O O Hf O O O Hf O O Hf O O O Hf O O O O O Sc Sc Zr Sc Sc O O O Sc O O Zr O Sc O O O O O", "tags": "111010011110011110000000011011011100110100001000111110100110100100001011222122221211212122112121111122112111112221121122112212211222121112221221111111111111111111111", "positions_angstrom": [[1.23, 9.97, 11.461], [10.03, 10.153, 11.853], [5.98, 6.16, 9.265], [5.727, 4.44, 7.46], [4.975, 8.648, 11.529], [9.86, 3.636, 6.06], [4.069, 10.345, 7.799], [8.014, 7.785, 10.814], [1.887, 3.866, 16.58], [6.835, 3.8, 9.786], [9.54, 6.181, 12.352], [3.89, 1.062, 5.457], [5.192, 7.603, 6.244], [6.013, 0.966, 11.114], [0.692, 5.312, 10.407], [3.176, 5.84, 9.367], [1.604, 6.295, 9.491], [2.062, 2.992, 5.809], [9.553, 6.292, 6.218], [6.739, 4.906, 8.618], [4.602, 10.347, 6.254], [10.162, 10.208, 6.686], [0.714, 2.523, 7.997], [4.682, 3.587, 5.372], [3.867, 2.398, 7.715], [10.022, 0.913, 12.82], [2.344, 1.677, 12.46], [0.279, 1.008, 5.889], [8.888, 2.242, 9.183], [8.555, 8.736, 9.566], [3.622, 2.554, 6.096], [1.701, 7.752, 10.274], [4.998, 1.507, 12.204], [8.644, 7.55, 12.33], [6.201, 0.14, 6.421], [4.479, 6.776, 9.088], [2.092, 8.479, 11.689], [0.629, 1.628, 10.414], [4.22, 1.172, 8.741], [3.061, 0.967, 9.89], [7.399, 4.626, 5.484], [4.439, 8.884, 5.547], [8.222, 4.952, 7.931], [5.248, 6.187, 5.45], [5.585, 1.278, 9.557], [1.017, 6.368, 7.926], [5.783, 4.693, 5.868], [9.318, 7.638, 8.554], [1.832, 7.548, 12.933], [10.235, 4.848, 11.673], [3.496, 9.327, 11.898], [1.982, 1.009, 11.056], [9.19, 3.083, 17.651], [8.778, 4.847, 6.385], [6.07, 9.838, 11.309], [7.301, 9.563, 6.924], [8.658, 9.953, 6.145], [9.624, 8.355, 17.497], [5.32, 7.619, 12.687], [10.303, 7.266, 7.31], [7.44, 1.722, 11.29], [10.142, 0.188, 8.24], [4.367, 7.405, 7.615], [8.049, 2.922, 10.382], [7.586, 9.566, 8.527], [0.325, 8.695, 6.656], [10.347, 1.604, 9.008], [0.586, 2.57, 6.381], [9.017, 3.917, 11.175], [6.732, 8.081, 6.522], [9.268, 9.976, 10.42], [4.562, 7.996, 10.121], [8.757, 9.426, 21.613], [5.258, 6.704, 21.812], [1.758, 8.178, 23.198], [10.408, 8.048, 19.808], [3.5, 1.782, 23.622], [0.004, 0.341, 22.092], [5.251, 4.174, 21.616], [0.004, 5.59, 22.099], [2.124, 7.482, 18.742], [5.26, 8.177, 23.203], [7.207, 8.126, 19.308], [0.023, 8.566, 14.869], [7.006, 0.34, 22.099], [6.987, 5.377, 19.922], [7.003, 1.779, 23.627], [0.051, 5.393, 19.917], [0.008, 9.473, 23.565], [1.756, 6.703, 21.81], [0.007, 0.852, 16.127], [8.78, 4.158, 19.451], [1.754, 1.454, 21.806], [4.29, 7.18, 15.67], [8.752, 2.926, 23.203], [1.628, 9.199, 19.583], [4.431, 2.432, 14.959], [3.442, 5.185, 19.882], [6.886, 1.485, 18.081], [7.124, 2.888, 19.442], [1.752, 2.925, 23.199], [7.011, 9.473, 23.575], [5.251, 5.229, 17.741], [6.966, 2.417, 16.364], [3.507, 7.033, 23.622], [3.508, 10.228, 19.917], [9.758, 6.031, 15.48], [3.508, 1.261, 18.421], [1.8, 3.92, 19.596], [3.496, 6.525, 17.342], [0.004, 1.778, 23.623], [3.505, 5.59, 22.097], [8.756, 6.704, 21.811], [4.07, 0.905, 13.854], [5.409, 3.705, 16.162], [8.754, 1.456, 21.81], [5.729, 8.026, 14.637], [1.36, 4.952, 17.743], [3.51, 9.476, 23.574], [0.009, 7.031, 23.626], [5.18, 9.893, 14.507], [8.813, 9.315, 19.393], [5.263, 9.424, 21.617], [5.256, 1.452, 21.813], [2.274, 0.329, 14.679], [8.758, 8.177, 23.2], [7.005, 5.589, 22.1], [1.98, 2.564, 17.625], [1.68, 7.22, 16.368], [3.505, 0.34, 22.096], [6.995, 4.222, 23.577], [1.762, 9.425, 21.613], [1.868, 10.393, 17.881], [5.252, 2.928, 23.202], [7.022, 0.071, 19.988], [0.053, 0.112, 19.838], [5.462, 9.241, 19.504], [8.746, 4.176, 21.619], [7.009, 7.03, 23.628], [1.752, 4.174, 21.616], [0.201, 6.742, 18.203], [10.497, 4.222, 23.573], [3.5, 4.225, 23.574], [6.908, 4.928, 15.621], [3.25, 2.481, 19.903], [3.306, 4.567, 16.239], [8.69, 4.426, 16.156], [6.722, 6.62, 18.037], [1.153, 9.823, 15.9], [5.262, 4.12, 19.534], [8.806, 7.786, 15.626], [9.744, 8.731, 12.508], [5.263, 0.154, 18.046], [0.884, 3.52, 15.399], [0.775, 2.259, 13.712], [6.953, 7.813, 16.316], [7.77, 7.674, 13.706], [10.373, 1.477, 18.081], [8.736, 5.633, 17.931], [0.937, 6.793, 14.567], [8.629, 0.385, 18.055], [4.93, 2.669, 17.941], [4.81, 7.7, 18.423], [0.517, 4.026, 12.805], [0.062, 2.822, 19.682]]}, "structure_after_r2SCAN": {"cell_angstrom": [10.5, 10.5, 29.0], "elements": "O Si O O Si O O O Si O O O Si Si O O Si O O Si Si Si O O O O O O O Si Si O O Si O Si Si O Si O O O O O O O Si O O Si O Si O Si O Si O O O Si O O O Si O O Si Si O O O O O O Hf O O Hf O Hf O Hf O O Hf O O O O O O Hf O O Hf Hf O O Hf O Hf O O O O O O Hf Hf Hf O Hf O Hf Hf O Hf O O O O Hf O O O Hf Hf O O Hf O O O Hf O O Hf O O O Hf O O O O O Sc Sc Zr Sc Sc O O O Sc O O Zr O Sc O O O O O", "tags": "111010011110011110000000011011011100110100001000111110100110100100001011222122221211212122112121111122112111112221121122112212211222121112221221111111111111111111111", "positions_angstrom": [[1.262, 9.965, 11.385], [10.069, 10.079, 11.79], [5.983, 6.161, 9.266], [5.727, 4.44, 7.46], [5.002, 8.662, 11.482], [9.86, 3.636, 6.06], [4.069, 10.345, 7.799], [7.991, 7.755, 10.753], [2.032, 4.056, 16.317], [6.784, 3.761, 9.745], [9.518, 6.099, 12.302], [3.89, 1.062, 5.457], [5.192, 7.603, 6.244], [6.036, 0.963, 11.058], [0.72, 5.32, 10.386], [3.191, 5.823, 9.366], [1.625, 6.3, 9.466], [2.062, 2.992, 5.809], [9.553, 6.292, 6.218], [6.739, 4.906, 8.618], [4.602, 10.347, 6.254], [10.162, 10.208, 6.686], [0.714, 2.523, 7.997], [4.682, 3.587, 5.372], [3.867, 2.398, 7.715], [10.017, 0.789, 12.806], [2.311, 1.599, 12.529], [0.279, 1.008, 5.889], [8.87, 2.214, 9.125], [8.551, 8.732, 9.544], [3.622, 2.554, 6.096], [1.724, 7.787, 10.17], [4.996, 1.532, 12.11], [8.695, 7.5, 12.216], [6.201, 0.14, 6.421], [4.479, 6.776, 9.088], [2.144, 8.486, 11.589], [0.626, 1.64, 10.418], [4.22, 1.172, 8.741], [3.076, 1.012, 9.91], [7.399, 4.626, 5.484], [4.439, 8.884, 5.547], [8.222, 4.952, 7.931], [5.248, 6.187, 5.45], [5.615, 1.26, 9.501], [1.017, 6.368, 7.926], [5.783, 4.693, 5.868], [9.318, 7.638, 8.554], [1.936, 7.474, 12.78], [10.219, 4.799, 11.582], [3.531, 9.353, 11.849], [1.983, 1.024, 11.067], [9.389, 3.289, 17.325], [8.778, 4.847, 6.385], [6.102, 9.841, 11.255], [7.301, 9.563, 6.924], [8.658, 9.953, 6.145], [9.801, 8.588, 17.215], [5.36, 7.602, 12.603], [10.303, 7.266, 7.31], [7.458, 1.72, 11.258], [10.142, 0.188, 8.24], [4.367, 7.405, 7.615], [8.023, 2.904, 10.309], [7.586, 9.566, 8.527], [0.325, 8.695, 6.656], [10.347, 1.604, 9.008], [0.586, 2.57, 6.381], [8.976, 3.96, 11.019], [6.732, 8.081, 6.522], [9.241, 9.982, 10.396], [4.556, 8.017, 10.085], [8.893, 9.597, 21.313], [5.394, 6.874, 21.512], [1.895, 8.349, 22.898], [10.518, 8.23, 19.527], [3.636, 1.953, 23.322], [0.141, 0.512, 21.792], [5.387, 4.345, 21.316], [0.141, 5.761, 21.799], [2.242, 7.646, 18.541], [5.396, 8.348, 22.903], [7.357, 8.329, 19.065], [0.098, 8.627, 14.606], [7.142, 0.51, 21.799], [7.113, 5.526, 19.656], [7.14, 1.95, 23.327], [0.181, 5.555, 19.625], [0.144, 9.644, 23.265], [1.892, 6.874, 21.51], [0.306, 1.088, 15.72], [8.94, 4.319, 19.15], [1.891, 1.625, 21.506], [4.352, 7.367, 15.581], [8.888, 3.097, 22.903], [1.742, 9.388, 19.306], [4.455, 2.385, 14.956], [3.579, 5.35, 19.547], [7.024, 1.665, 17.766], [7.304, 3.045, 19.13], [1.888, 3.096, 22.899], [7.147, 9.644, 23.275], [5.399, 5.358, 17.493], [7.176, 2.76, 16.109], [3.644, 7.204, 23.322], [3.649, 10.41, 19.611], [9.807, 6.149, 15.282], [3.656, 1.408, 18.092], [1.95, 4.05, 19.31], [3.606, 6.648, 17.225], [0.14, 1.949, 23.323], [3.642, 5.761, 21.797], [8.893, 6.875, 21.511], [4.175, 0.871, 13.786], [5.472, 3.894, 15.886], [8.891, 1.627, 21.51], [5.833, 8.071, 14.515], [1.542, 5.141, 17.496], [3.646, 9.646, 23.274], [0.145, 7.202, 23.326], [5.458, 9.968, 14.322], [8.953, 9.527, 19.087], [5.399, 9.595, 21.317], [5.392, 1.623, 21.513], [2.62, -0.125, 14.624], [8.895, 8.348, 22.9], [7.141, 5.76, 21.8], [2.136, 2.747, 17.342], [1.718, 7.414, 16.198], [3.641, 0.511, 21.796], [7.132, 4.392, 23.277], [1.898, 9.596, 21.312], [1.96, 10.583, 17.63], [5.388, 3.098, 22.902], [7.17, 0.285, 19.667], [0.162, 0.298, 19.542], [5.603, 9.43, 19.216], [8.882, 4.347, 21.319], [7.146, 7.2, 23.328], [1.888, 4.345, 21.316], [0.321, 6.916, 17.942], [10.634, 4.392, 23.273], [3.637, 4.396, 23.274], [6.877, 5.161, 15.218], [3.415, 2.628, 19.593], [3.447, 4.752, 15.963], [8.63, 4.575, 15.868], [6.839, 6.778, 17.878], [1.227, 9.765, 15.738], [5.404, 4.237, 19.25], [8.891, 7.914, 15.415], [9.906, 8.572, 12.284], [5.412, 0.3, 17.718], [1.022, 3.765, 15.15], [0.685, 2.221, 13.717], [7.07, 7.956, 16.179], [7.844, 7.76, 13.572], [10.528, 1.673, 17.714], [8.809, 5.804, 17.667], [1.01, 6.818, 14.406], [8.782, 0.584, 17.686], [5.111, 2.81, 17.678], [4.937, 7.818, 18.283], [0.434, 3.882, 12.665], [0.209, 2.974, 19.371]]}, "run_times": ["melt and quench of 2 cells with the learned potential PET-MAD, 64 runs (165 atoms): 1,986 to 4,777 s each on 4 vCPUs (AMD EPYC, Intel Xeon).", "r²SCAN relaxation, 128 runs (165 atoms): 116 to 967 s each on 16 vCPUs (AMD EPYC, Intel Xeon).", "HSE06 single point, 4 runs (165 atoms): 430 to 681 s each on 16 vCPUs (AMD EPYC)."]}